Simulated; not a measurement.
{"formula": "Cs5P5Se12", "space_group": "P-4", "property": "relaxed structure and ground state", "method": {"name": "PBE", "program": "VASP 6.6.1", "in_general": "The crystal is relaxed with density functional theory in VASP, a plane-wave PAW code, using PBE, a GGA functional, with spin. DFT starts from a learned potential's guess (PET-MAD or PET-OMat) where that lies near the starting structure, and from the starting structure too where the guess goes far. A few collinear magnetic orders are tried wherever a moment survives, and the relaxation keeps the starting symmetry unless such an order lowers it. All this is at 0 K, for perfectly ordered crystals, without zero-point energy, spin–orbit coupling, a Hubbard U or long-range dispersion forces. VASP gives the energies, forces and stresses, and our own optimiser moves the atoms and the cell, with the stress corrected for the finite cutoff."}, "structure": {"cell": {"a": 14.364, "c": 7.748}, "sites": [["Cs", "2e", 0, 0, 0.2484], ["Cs", "4h", 0.0315, 0.3185, 0.2518], ["Cs", "4h", 0.3077, 0.3443, 0.7225], ["P", "2g", 0, 0.5, 0.7428], ["P", "4h", 0.1112, 0.7426, 0.7455], ["P", "4h", 0.197, 0.6068, 0.7325], ["Se", "4h", 0.033, 0.3173, 0.7428], ["Se", "4h", 0.1235, 0.5201, 0.9437], ["Se", "4h", 0.1465, 0.8222, 0.5133], ["Se", "4h", 0.1458, 0.814, 0.9862], ["Se", "4h", 0.1628, 0.5386, 0.4887], ["Se", "4h", 0.3416, 0.6249, 0.7929]], "relaxed_in": "PBE", "starting_structure": "a measured one from the Crystallography Open Database", "before_relaxation": {"space_group": "P-4", "cell": {"a": 13.968, "c": 7.546}, "sites": [["Cs", "2e", 0, 0, 0.2477], ["Cs", "4h", 0.0355, 0.324, 0.2544], ["Cs", "4h", 0.3124, 0.3453, 0.7288], ["P", "2g", 0, 0.5, 0.754], ["P", "4h", 0.1125, 0.7436, 0.7463], ["P", "4h", 0.1994, 0.6076, 0.7322], ["Se", "4h", 0.0355, 0.3129, 0.7479], ["Se", "4h", 0.1275, 0.5222, 0.9526], ["Se", "4h", 0.1473, 0.822, 0.5089], ["Se", "4h", 0.1492, 0.8144, 0.991], ["Se", "4h", 0.1651, 0.5356, 0.4867], ["Se", "4h", 0.3466, 0.6302, 0.7868]]}}, "values": {"volume_Å3_per_atom": 36.33, "density_g_per_cm3": 3.67, "formation_energy_eV_per_atom": -0.631, "band_gap_eV": 1.48, "least_direct_gap_eV": 1.57, "magnetic_order": "none"}, "measured": ["Measured at 292 K: a = 13.968 Å and c = 7.546 Å (Chung et al., Chemical Communications, 2007; COD 7102351). The relaxed volume is 8.6% larger. In the measured cell, the relaxed fractional coordinates put every atom within 0.12 Å of its measured place."], "notes_on_the_results": {"notes": ["Relaxed Cs₅P₅Se₁₂: space group P-4, 44 atoms in the primitive cell, 36.33 Å³ per atom, 3.67 g/cm³", "Neighbours: Cs1 has 8 Se at 3.79 to 3.96 Å, 2 Cs at 3.85 and 3.90 Å and 2 P at 4.03 Å [2 more Se at 4.58 Å]. Cs2 has 10 Se at 3.72 to 4.11 Å. Cs3 has 9 Se at 3.79 to 4.11 Å [1 more Se at 4.78 Å]. P1 has 4 Se (2 at 2.38 and 2 at 2.67 Å, the nearest two 98° apart). P2 has 3 Se (2 at 2.19 and 1 at 2.24 Å), 1 P at 2.31 Å and 1 Cs at 4.03 Å. P3 has 3 Se (1 at 2.15, 1 at 2.18 and 1 at 2.31 Å) and 1 P at 2.31 Å. Se1 has 2 P at 2.24 and 2.67 Å (102° apart) and 3 Cs (1 at 3.80, 1 at 3.94 and 1 at 3.97 Å). Se2 has 2 P at 2.31 and 2.38 Å (87° apart) and 3 Cs (1 at 3.98, 1 at 4.00 and 1 at 4.04 Å). Se3 and Se4 have 1 P at 2.19 Å and 5 Cs at 3.72 to 4.03 Å. Se5 has 1 P at 2.18 Å and 4 Cs (1 at 3.79, 2 at 3.92 and 1 at 4.11 Å). Se6 has 1 P at 2.15 Å and 3 Cs (1 at 3.88, 1 at 4.10 and 1 at 4.11 Å).", "Formation energy: −0.631 eV per atom, from bcc Cs (space group Im-3m), black P (space group Cmce; measured enthalpies usually start from red P or else from white P, which lies higher) and trigonal Se (space group P3_121).", "Magnetism: no moments survive from a start with parallel spins.", "Band gap (PBE): 1.48 eV, indirect, from Γ to M. The least direct gap is 1.57 eV, at M."]}, "run_times": {"this_calculation": ["The learned potential PET-MAD, first guess at the structure, which DFT may not use (44 atoms): 14 s on 4 vCPUs (AMD EPYC).", "VASP, PBE single point (44 atoms, 4 k-points, spin-polarised, light settings): 3.3 min on 32 vCPUs (Intel Xeon).", "The learned potential PET-OMat, finite-difference Hessian to precondition DFT's relaxation, 3 runs (44 atoms): 13 to 15 s each on 4 vCPUs (AMD EPYC), summing to 42 s.", "VASP, PBE relaxation, 3 runs (44 atoms): from 8.1 min (4 k-points, 4 steps) to 17 min (16 k-points, 3 steps) on 32 vCPUs (AMD EPYC), summing to 35 min.", "VASP, PBE single point with band energies (44 atoms, 8 k-points, bands at 17 k-points): 10 min on 32 vCPUs (AMD EPYC).", "Together these used 26 vCPU-hours."]}}